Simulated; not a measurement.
{"formula": "Mg2ScCr3Se8", "space_group": "R-3m", "property": "dielectric response", "method": {"name": "r²SCAN finite displacements for the vibrations and the Born charges, by forces and Berry phases, and PBEsol+U (U = 2.8 eV on Cr) perturbation theory for the electronic permittivity, at 0 K, in its magnetic order", "program": "dft", "known_error": "In our tests on magnetic insulators, nearly all with a U, PBEsol's electronic permittivity on its own structures was typically 17% above the measured one (17 crystals, whose mean errors ran from 5 to 40%), and in CrN, where it stood in as it does here, both permittivities were about 35% above those of one measured film."}, "notes": ["The indices and the reflectance, at normal incidence, hold well below the gap and above the vibrations, and the polarisability is by Clausius and Mossotti's relation. A single permittivity is a mean over directions, and the single index and the reflectance follow from the mean electronic permittivity. The principal indices are listed lowest first, and the birefringence is their spread.", "Tensors have x along a and y in the plane of a and b, and a Born tensor is that of the atom at its site's listed position, with a row for each direction of the field. An element's sites are numbered in the structure's order.", "The listed frequencies are harmonic, at Γ and transverse, with each degenerate set given once. Stability away from Γ wasn't calculated.", "The remaining notes are on the crystal's structure and ground state.", "r²SCAN can choose the wrong magnetic order, or give one to a crystal that really has none."], "caution": "Some of these results are doubtful; see the notes after them.", "values": {"static_permittivity": 13.6, "electronic_permittivity": 9.58, "ionic_permittivity": 4.03, "refractive_index": 3.09, "principal_refractive_indices": [3.05, 3.117, 3.117], "birefringence": 0.067, "reflectance_below_the_gap": 0.262, "electronic_polarisability_Å3_per_formula_unit": 56.3, "static_permittivity_tensor": [[13.3, 0, 0], [0, 13.3, 0], [0, 0, 14.3]], "electronic_permittivity_tensor": [[9.71, 0, 0], [0, 9.71, 0], [0, 0, 9.3]], "born_charges_e": [{"site": "Mg", "mean": 2.26, "tensor": [[2.13, 0, 0], [0, 2.13, 0], [0, 0, 2.52]]}, {"site": "Sc", "mean": 3.65, "tensor": [[2.39, 0, 0], [0, 2.39, 0], [0, 0, 6.17]]}, {"site": "Cr", "mean": 2.11, "tensor": [[1.57, 0, 0], [0, 3.45, -0.63], [0, -0.59, 1.3]]}, {"site": "Se1", "mean": -1.64, "tensor": [[-1.67, 0, 0], [0, -1.67, 0], [0, 0, -1.57]]}, {"site": "Se2", "mean": -1.87, "tensor": [[-1.72, -0.15, 0.02], [-0.15, -1.89, -0.01], [0.15, -0.09, -1.99]]}], "infrared_active_frequencies_cm-1": [82, 92, 95, 132, 184, 214, 223, 237, 238, 264, 272, 284, 286, 287], "permittivity_that_each_adds": [0.02, 0.02, 0.52, 0.03, 0.33, 0.07, 0.0, 0.61, 0.8, 0.64, 0.07, 0.34, 0.0, 0.58], "other_optical_frequencies_cm-1": [88, 124, 124, 131, 138, 142, 169, 177, 220, 228, 281, 296], "highest_polar_longitudinal_frequency_cm-1": 310}, "structure": {"cell": {"a": 7.665, "c": 18.763}, "sites": [["Mg", "6c", 0, 0, 0.3758], ["Sc", "3a", 0, 0, 0], ["Cr", "9d", 0.5, 0, 0.5], ["Se", "6c", 0, 0, 0.2376], ["Se", "18h", 0.155, 0.845, 0.0915]], "relaxed_in": "r²SCAN", "starting_structure": "a calculated one, made by putting other elements into a structure from the Materials Project or the Crystallography Open Database and relaxing it with the learned potential PET-OMat"}, "ground_state": {"method": "r²SCAN", "program": "dft", "energy_above_hull_meV_per_atom": 21, "magnetic_order": "antiferromagnetic"}, "notes_on_the_results": {"notes": ["Perturbation theory here doesn't take r²SCAN with spin, so the electronic permittivity is PBEsol+U's, on the same structure. HSE06 gave no electronic permittivity. The response to a field didn't converge with the k-points of our usual mesh, and no finer one was run. So PBEsol stood in for HSE06, with a U of 2.8 eV on Cr. In our tests PBEsol+U's value was 8 to 34% above HSE06's in seven magnets, and 81% in one with a narrow gap, so it doesn't compare well with another crystal's in HSE06.", "Of the 4.03 that the ions add to the mean permittivity, 0.80 comes from the vibration at 238 cm⁻¹ (kinetic energy 73% Cr and 22% Se), 0.64 from that at 264 cm⁻¹ (74% Mg) and 0.61 from that at 237 cm⁻¹ (37% Cr, 32% Se and 30% Sc). The lowest vibration that adds 0.1 or more is at 95 cm⁻¹ (68% Se, 12% Mg and 12% Cr), and adds 0.52. The polar vibrations' mean frequency, weighted by what each adds and taken over inverse squares, is 184 cm⁻¹.", "The lowest optical vibration's kinetic energy is 72% Se, 14% Cr and 13% Sc, and the highest one's 77% Mg and 23% Se.", "With so narrow a gap the electronic permittivity can be far off.", "The structure's symmetry forbids piezoelectricity.", "For comparison, the crystal was relaxed again and calculated wholly in PBEsol, with a U of 2.8 eV on Cr. Its volume there is 1.0% smaller. Its gap on the k-mesh is then 0.79 eV. That gives a mean electronic permittivity of 9.58 and a static one of 13.8, with the lowest vibration at 70 cm⁻¹. That relaxation, and any run in PBEsol with phonons or Berry phases, count in this record's times, but not in its values.", "A separate calculation in HSE06, on the structure that is given, and free to go on to a finer k-mesh, gave a mean electronic permittivity of 7.37.", "The remaining notes are on the crystal's structure and ground state.", "Without a U, the gap in r²SCAN of a compound with moments on an open d shell can be several times too narrow."]}, "run_times": {"this_property": ["r²SCAN finite-difference Γ-point phonons with their ground state (28 atoms, 36 k-points, spin-polarised): 12 min on 16 vCPUs (AMD EPYC).", "r²SCAN single point with Berry-phase polarisation, 12 runs (28 atoms, 4×4×4 k-mesh, spin-polarised): 31 to 91 s each on 16 vCPUs (AMD EPYC), summing to 13 min.", "HSE06 single point (28 atoms, 16 k-points, spin-polarised): 2.6 min on 16 vCPUs (AMD EPYC).", "HSE06 DFPT permittivity and Born charges with their ground state (28 atoms, 16 k-points, spin-polarised): 56 min on 32 vCPUs (AMD EPYC).", "PBEsol+U single point, 3 runs (28 atoms, spin-polarised): from 18 s (25 k-points) to 1.7 min (128 k-points) on 4 vCPUs, summing to 2.4 min.", "PBEsol+U single point (28 atoms, 64 k-points, spin-polarised): 18 s on 16 vCPUs (AMD EPYC).", "PBEsol+U single point with band energies, 2 runs (28 atoms, 64 k-points, spin-polarised): 35 s (bands at 39 k-points) and 54 s (bands at 43 k-points) on 16 vCPUs (AMD EPYC).", "PBEsol+U single point with band energies, 3 runs (28 atoms, 64 k-points, spin-polarised): from 46 s (bands at 11 k-points) to 2.2 min (bands at 39 k-points) on 4 vCPUs, summing to 5.0 min.", "PBEsol+U DFPT permittivity and Born charges with their ground state (28 atoms, 32 k-points, further k-points of its own for the field's response, spin-polarised): 3.7 min on 16 vCPUs (AMD EPYC).", "PBEsol+U relaxation (28 atoms, 32 k-points, spin-polarised, 5 steps): 46 s on 4 vCPUs (AMD EPYC 9R45).", "PBEsol+U DFPT Γ-point phonons, permittivity and Born charges with their ground state (28 atoms, 32 k-points, 48-point k-mesh for the density and further k-points of its own for the field's response, spin-polarised): 14 min on 16 vCPUs (AMD EPYC).", "Together these used 43 vCPU-hours."]}}